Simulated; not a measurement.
{"capacitor": "A film of polar (Pca2₁) HfO₂ (001), 8 cation planes thick, at the polar bulk's lattice, between Ti-ended TiN(111) electrodes, with 1/2 F added for each outermost cation at the top face", "model": "It's a periodic stack at 0 K, which starts as one domain with abrupt, coherent interfaces, though the search may move their outermost anions. One slab of the electrode joins the film's top to the next image's bottom, which shorts the capacitor. The cell's area is 78.5 Å², each plane has 6 of the film's cations, and the electrodes are strained onto it. Unless a change is named, the film starts stoichiometric, with each face ending in half of a plane of O, one for each outermost cation. Polarisation is counted from the cubic fluorite's, with every O kept between its two planes of cations.", "method": "Plane-wave PAW DFT in VASP 6.6.1 at 520 eV, with 2 irreducible k-points, Gaussian smearing of 0.15 eV and no spin. For each face the learned potential PET-MAD proposed structures, from a basin-hopping search of the registry and the outermost atoms' places, at one orientation of the electrode. Where it found several low ones, they were ranked by three DFT steps each, in a film of 6 cation planes whose middle was held as in the bulk. The whole stack's atoms and its third cell vector were then relaxed in r²SCAN+rVV10, with PET-MAD proposing the steps. Every other method is a single point on that structure. A barrier is the distance from the Fermi level to the film's band edge, extrapolated to its outermost cations along the straight line of the electrostatic potential at its middle's atoms, whose slope is the field. In a polar (001) fluorite that line is fitted with a tail from each face, which falls to 31% a plane, so its field is the one that the middle would have without the faces' distortions. r²SCAN+rVV10's edges are those of a crystal that repeats the film's middle, on a Γ-centred mesh and without spin–orbit coupling. Each other method's edges are those, moved by its difference from r²SCAN+rVV10 in the bulk. r²SCAN+rVV10, PBEsol, LDA and RPBE, whose gaps are too small, are each self-consistent in the whole stack, as is TASK, whose gap is wider. The values with HSE06's edges keep r²SCAN+rVV10's potential and Fermi level in the stack. The polarisation is the Berry phase of the crystal that repeats the middle, and the displacement field adds the electrons' response to the film's field, by PBEsol's optical permittivity. A layer's offset is null where it lacks a fifth or more of the bulk's anions. A contact is a pair within 1.2 times the sum of its covalent radii, and isn't a bond where anions lie between two metals.", "known_errors": "These ideal interfaces miss our marks against measured ones, which are rough, oxidised and full of defects. Our 52 barriers with HSE06's edges are a mean of 0.6 eV (28%) off, counting three that we couldn't calculate as wholly wrong, and their changes between electrodes 0.47 eV (94%), with 71% of signs right. In GaN the Fermi level always came out too near the valence band, by up to 1.2 eV. In our own tests, HSE06 in the whole stack differed from its edges alone by a mean of 0.15 eV, and by up to 0.7 (25%). An electrode twice as thick moved two stacks' barriers by up to 0.07 eV (3%), and Quantum ESPRESSO matched VASP's PBEsol barriers to a mean of 0.01 eV (under 1%). The barriers' changes on switching also miss our mark. Eight are a mean of 0.7 eV (130%) from measured ones, which is worse than guessing no change. SrRuO₃'s screening length on BaTiO₃ is 2.1 and 3.4 times two measured ones. An electrode twice as thick moved two stacks' changes by 0.05 eV (14 and 10%). The four built-in voltages that we checked against measurements were a mean of 1.3 V (about 190%) off, and two had the wrong sign. These energies have no measured values to be checked against. Faces of nearly the same energy can have very different barriers, and the search can miss a lower one. Between HfO₂, Hf₀.₅Zr₀.₅O₂ and ZrO₂ on one electrode, beyond the usual shift between those films, 30% of the barriers differed by over 0.25 eV (14% of their mean), and the worst by 2.5 eV, which can reverse the change on switching. So such a difference may come from the face that was found, and not from the film or electrode.", "numerical_checks": {"polarised_upwards": "The relaxation took 10 DFT points, and left a largest force of 0.025 eV/Å. With the faces' tails fitted, r²SCAN+rVV10's voltage across the film, as the top's barrier less the bottom's, is -0.30 V, where a plain line gives -0.41. A single point with spin ended with moments of up to 0.28 µB, on Ti, and an energy 0.077 eV a cell lower. A finer k-mesh moves PBEsol's barriers by up to 0.019 eV (0.4% of its gap), and the voltage across the film from -0.221 to -0.240 V (by 9%). Spin moves r²SCAN+rVV10's barriers by up to 0.047 eV (0.9% of its gap), and the voltage across the film from -0.299 to -0.266 V (by 11%).", "polarised_downwards": "The relaxation took 6 DFT points, and left a largest force of 0.015 eV/Å. With the faces' tails fitted, r²SCAN+rVV10's voltage across the film, as the top's barrier less the bottom's, is 0.06 V, where a plain line gives 0.17. A single point with spin, repeated with a tighter tolerance as it hadn't settled, kept some moments, but changed the energy by under 0.005 eV a cell, which is too little to tell whether the stack is magnetic. A finer k-mesh moves PBEsol's barriers by up to 0.012 eV (0.3% of its gap), and the voltage across the film from 0.028 to 0.022 V (by 23%)."}, "the_film's_bulk": {"lattice": "stress-free", "atoms_in_its_cell": 12, "that_cell's_r²SCAN+rVV10_edges_A": [5.221, 5.012, 5.035], "angles_deg": [90.0, 90.0, 90.0], "gaps_eV": {"r²SCAN+rVV10": 4.95, "PBEsol": 4.36, "LDA": 4.28, "RPBE": 4.54, "TASK": 5.82, "HSE06": 6.12}, "the_polar_phase's_r²SCAN+rVV10_polarisation_across_the_film_uC_per_cm2": 54.8, "its_PBEsol_optical_permittivity": 5.0}, "the_electrodes": {"crystal": "rock-salt TiN", "face": "Ti-ended TiN(111)", "r²SCAN+rVV10_bulk_a_b_c_A": [4.222, 4.222, 4.222], "principal_strains_to_fit_the_film_percent": [1.0, 0.7], "atomic_planes": 7, "atoms_in_its_first_plane": {"Ti": 10}}, "on_switching": {"about": "Each polarity has its own lowest interfaces, so these include any change in their bonding or registry, which a real electrode may not follow. The effective screening length is ε₀ times the barrier's change over the displacement field's, and is negative where that bonding outweighs the imperfect screening.", "the_bottom_electrode": {"electron_barrier_with_the_polarisation_pointing_away_less_towards_it_eV": {"r²SCAN+rVV10": -0.18, "PBEsol": -0.21, "LDA": -0.21, "RPBE": -0.2, "TASK": -0.19, "the_methods_agree_in_sign": "yes", "PBEsol_on_a_finer_k-mesh": -0.2, "r²SCAN+rVV10_with_spin": -0.23}, "r²SCAN+rVV10_effective_screening_length_A": -0.016}, "the_top_electrode": {"electron_barrier_with_the_polarisation_pointing_away_less_towards_it_eV": {"r²SCAN+rVV10": 0.54, "PBEsol": 0.46, "LDA": 0.45, "RPBE": 0.5, "TASK": 0.62, "the_methods_agree_in_sign": "yes", "PBEsol_on_a_finer_k-mesh": 0.47, "r²SCAN+rVV10_with_spin": 0.55}, "r²SCAN+rVV10_effective_screening_length_A": 0.045}, "built-in_voltage_as_the_top's_electron_barrier_less_the_bottom's_interpolated_to_no_displacement_field_V": {"r²SCAN+rVV10": -0.13, "PBEsol": -0.1, "LDA": -0.09, "RPBE": -0.1, "TASK": -0.15, "the_methods_agree_in_sign": "yes"}, "mean_of_the_two_electron_barriers_upwards_less_downwards_eV": {"r²SCAN+rVV10": -0.36, "PBEsol": -0.33, "LDA": -0.33, "RPBE": -0.35, "TASK": -0.41, "the_methods_agree_in_sign": "yes"}, "energy_polarised_upwards_less_downwards_J_per_m2": {"r²SCAN+rVV10": -0.19, "PBEsol": -0.2, "LDA": -0.23, "RPBE": -0.19, "the_methods_agree_in_sign": "yes", "PBEsol_on_a_finer_k-mesh": -0.21, "r²SCAN+rVV10_with_spin": -0.21}, "r²SCAN+rVV10_voltage_on_the_top_electrode_that_would_make_both_equally_stable_to_first_order_V": 0.18}, "what_the_change_does": {"about": "These are against the same capacitor with no change. The changed face was searched afresh, so they include any change in its reconstruction or registry, which can outweigh a small change's own effect. The F comes from F₂ at 0 K, with no zero-point energy or correction of the molecule's binding.", "without_the_change": "It stays polar, with 101% of the bulk's polarisation across its middle.", "polarised_upwards": {"outcome": "It stays polar, with 94% of the bulk's polarisation across its middle.", "shift_of_the_top's_electron_barrier_eV": {"r²SCAN+rVV10": -0.49, "PBEsol": -0.44, "LDA": -0.41, "RPBE": -0.45, "TASK": -0.55, "the_methods_agree_in_sign": "yes"}, "energy_of_the_change_eV_for_each_atom_added": {"r²SCAN+rVV10": -5.15, "PBEsol": -4.69, "LDA": -5.15, "RPBE": -4.23, "the_methods_agree_in_sign": "yes", "PBEsol_on_a_finer_k-mesh": -4.69, "r²SCAN+rVV10_with_spin": -5.15}}, "polarised_downwards": {"outcome": "It stays polar, with 99% of the bulk's polarisation across its middle.", "shift_of_the_top's_electron_barrier_eV": {"r²SCAN+rVV10": 0.17, "PBEsol": 0.16, "LDA": 0.18, "RPBE": 0.18, "TASK": 0.18, "the_methods_agree_in_sign": "yes"}, "energy_of_the_change_eV_for_each_atom_added": {"r²SCAN+rVV10": -4.84, "PBEsol": -4.36, "LDA": -4.78, "RPBE": -3.92, "the_methods_agree_in_sign": "yes", "PBEsol_on_a_finer_k-mesh": -4.34, "r²SCAN+rVV10_with_spin": -4.82}}}, "polarised_upwards": {"outcome": "It stays polar, with 94% of the bulk's polarisation across its middle.", "between_the_outermost_cation_planes_A": 17.57, "barriers_at_the_bottom_and_top_eV": {"HSE06's edges on r²SCAN+rVV10's line-up": {"for_electrons": [1.5, 1.2], "for_holes": [4.63, 4.93]}, "r²SCAN+rVV10": {"for_electrons": [1.07, 0.77], "for_holes": [3.88, 4.18]}, "PBEsol": {"for_electrons": [0.89, 0.66], "for_holes": [3.49, 3.71]}, "LDA": {"for_electrons": [0.84, 0.63], "for_holes": [3.45, 3.66]}, "RPBE": {"for_electrons": [0.99, 0.74], "for_holes": [3.56, 3.81]}, "TASK": {"for_electrons": [1.44, 1.08], "for_holes": [4.38, 4.74]}, "PBEsol_on_a_finer_k-mesh": {"for_electrons": [0.9, 0.66], "for_holes": [3.47, 3.71]}, "r²SCAN+rVV10_with_spin": {"for_electrons": [1.03, 0.76], "for_holes": [3.93, 4.19]}}, "upward_field_in_the_film_MV_per_cm": {"r²SCAN+rVV10": -1.7, "PBEsol": -1.3, "LDA": -1.2, "RPBE": -1.4, "TASK": -2.0}, "r²SCAN+rVV10_in_the_middle": {"upward_polarisation_of_its_structure_at_no_field_uC_per_cm2": 51.8, "upward_displacement_field_uC_per_cm2": 51.0, "strain_across_the_film_percent": 0.0}, "r²SCAN+rVV10_cation_planes_from_the_bottom": {"height_A": [0.0, 2.48, 5.01, 7.53, 10.04, 12.56, 15.09, 17.57], "cations'_offset_above_their_layer's_anions_A": [null, 0.26, 0.27, 0.27, 0.28, 0.28, 0.27, null], "that_offset_in_the_bulk_A": [0.29, 0.29, 0.29, 0.29, 0.29, 0.29, 0.29, 0.29], "states_at_the_Fermi_level_per_eV_and_cation": [0.26, 0.012, 0.0016, 0.00015, 0.00014, 0.0015, 0.015, 0.19], "cations'_mean_Bader_charge_e": [2.16, 2.65, 2.66, 2.66, 2.66, 2.65, 2.64, 2.08]}, "r²SCAN+rVV10_interfaces": {"bottom": {"outermost_cations_to_the_electrode's_first_plane_A": 2.77, "that_plane's_buckling_A": 0.17, "outermost_non-metals'_heights_beyond_those_cations_A": {"O": [1.37, 1.39, 1.47, 1.5, 1.66, 1.67]}, "contacts_from_the_film_to_the_electrode": [{"pair": "O–Ti", "per_nm2": 22.9, "shortest_and_mean_A": [2.07, 2.16]}, {"pair": "Hf–Ti", "per_nm2": 26.7, "shortest_and_mean_A": [2.91, 3.42]}], "Bader_charge_of_the_electrode's_nearer_half_e_per_nm2": 6.3, "outermost_non-metals'_mean_Bader_charges_e": {"O": -1.4}, "search": "PET-MAD relaxed 192 structures, and DFT tried 4. In J/m² over the chosen one they had 0.00, 0.01, 0.04, 0.10 in r²SCAN+rVV10, roughly, and 0.00, 0.03, 0.03, 0.12 on PET-MAD."}, "top": {"outermost_cations_to_the_electrode's_first_plane_A": 2.68, "that_plane's_buckling_A": 0.19, "outermost_non-metals'_heights_beyond_those_cations_A": {"F": [0.46, 0.59, 1.15], "O": [0.62, 0.89, 1.01, 1.02, 1.29, 1.42]}, "contacts_from_the_film_to_the_electrode": [{"pair": "O–Ti", "per_nm2": 15.3, "shortest_and_mean_A": [2.0, 2.16]}, {"pair": "F–Ti", "per_nm2": 5.1, "shortest_and_mean_A": [2.1, 2.23]}, {"pair": "Hf–Ti", "per_nm2": 26.7, "shortest_and_mean_A": [2.83, 3.33]}], "Bader_charge_of_the_electrode's_nearer_half_e_per_nm2": 5.78, "outermost_non-metals'_mean_Bader_charges_e": {"F": -0.81, "O": -1.35}, "search": "PET-MAD relaxed 192 structures, and DFT tried 4. In J/m² over the chosen one they had 0.03, 0.05, 0.07, 0.00 in r²SCAN+rVV10, roughly, and -0.04, -0.02, -0.01, 0.00 on PET-MAD."}}, "r²SCAN+rVV10_structure": {"formula": "O96Hf48F3Ti40N30", "cell_A": [[5.221, 0.0, 0.0], [0.0, 15.035, 0.0], [-1.875, -1.013, 30.139]], "only_these_atoms_are_printed": "those from 0.7 Å inside the outermost cations' planes to 3.7 Å outside", "atoms_x_y_z_A": "Ti 0.83 5.72 -2.87; Ti 3.45 7.22 -2.85; Ti 3.35 4.22 -2.81; Ti 0.68 2.72 -2.76; Ti 0.83 14.79 -2.75; Ti 3.43 13.20 -2.75; Ti 0.74 8.73 -2.74; Ti 3.35 1.19 -2.73; Ti 3.42 10.23 -2.71; Ti 0.80 11.72 -2.70; O 1.73 7.14 -1.67; O 4.34 5.70 -1.66; O 1.65 1.33 -1.50; O 4.09 2.80 -1.47; O 1.49 4.20 -1.39; O 4.09 8.64 -1.37; Hf 2.48 2.68 -0.06; Hf 5.15 10.11 -0.03; Hf 2.56 12.68 -0.02; Hf 5.17 0.11 0.00; Hf 2.61 7.76 0.04; Hf 5.21 5.10 0.07; Hf 5.13 7.46 17.14; Hf 2.53 10.29 17.27; Hf 0.22 2.87 17.72; Hf 2.80 5.03 17.72; Hf 2.89 0.03 17.78; Hf 0.19 12.92 17.79; F 4.36 11.09 18.03; F 1.71 6.84 18.16; O 4.32 1.33 18.19; O 1.65 11.58 18.46; O 1.72 1.63 18.58; O 4.26 6.38 18.59; F 0.29 8.78 18.72; O 1.00 4.53 18.86; O 3.01 9.24 18.99; Ti 4.23 4.72 20.15; Ti 4.14 1.69 20.18; Ti 4.11 10.79 20.20; Ti 4.07 7.71 20.23; Ti 1.57 3.10 20.25; Ti 1.49 0.22 20.26; Ti 1.56 6.06 20.27; Ti 4.10 13.74 20.31; Ti 1.48 12.31 20.31; Ti 1.54 9.27 20.34"}}, "polarised_downwards": {"outcome": "It stays polar, with 99% of the bulk's polarisation across its middle.", "between_the_outermost_cation_planes_A": 17.54, "barriers_at_the_bottom_and_top_eV": {"HSE06's edges on r²SCAN+rVV10's line-up": {"for_electrons": [1.68, 1.74], "for_holes": [4.46, 4.4]}, "r²SCAN+rVV10": {"for_electrons": [1.26, 1.31], "for_holes": [3.71, 3.66]}, "PBEsol": {"for_electrons": [1.1, 1.12], "for_holes": [3.29, 3.26]}, "LDA": {"for_electrons": [1.04, 1.08], "for_holes": [3.26, 3.22]}, "RPBE": {"for_electrons": [1.19, 1.24], "for_holes": [3.38, 3.33]}, "TASK": {"for_electrons": [1.63, 1.71], "for_holes": [4.21, 4.13]}, "PBEsol_on_a_finer_k-mesh": {"for_electrons": [1.11, 1.13], "for_holes": [3.28, 3.26]}}, "upward_field_in_the_film_MV_per_cm": {"r²SCAN+rVV10": 0.3, "PBEsol": 0.2, "LDA": 0.2, "RPBE": 0.3, "TASK": 0.4}, "r²SCAN+rVV10_in_the_middle": {"upward_polarisation_of_its_structure_at_no_field_uC_per_cm2": -54.4, "upward_displacement_field_uC_per_cm2": -54.3, "strain_across_the_film_percent": -0.1}, "r²SCAN+rVV10_cation_planes_from_the_bottom": {"height_A": [0.0, 2.45, 4.98, 7.49, 10.01, 12.52, 15.04, 17.54], "cations'_offset_above_their_layer's_anions_A": [null, -0.29, -0.29, -0.29, -0.29, -0.28, -0.27, null], "that_offset_in_the_bulk_A": [-0.29, -0.29, -0.29, -0.29, -0.29, -0.29, -0.29, -0.29], "states_at_the_Fermi_level_per_eV_and_cation": [0.28, 0.017, 0.0013, 0.0001, 4e-05, 0.00032, 0.0077, 0.088], "cations'_mean_Bader_charge_e": [1.89, 2.64, 2.65, 2.66, 2.66, 2.66, 2.66, 2.41]}, "r²SCAN+rVV10_interfaces": {"bottom": {"outermost_cations_to_the_electrode's_first_plane_A": 2.6, "that_plane's_buckling_A": 0.25, "outermost_non-metals'_heights_beyond_those_cations_A": {"O": [0.43, 0.6, 0.61, 0.93, 1.11, 1.38]}, "contacts_from_the_film_to_the_electrode": [{"pair": "O–Ti", "per_nm2": 12.7, "shortest_and_mean_A": [1.97, 2.12]}, {"pair": "Hf–Ti", "per_nm2": 28.0, "shortest_and_mean_A": [2.85, 3.3]}], "Bader_charge_of_the_electrode's_nearer_half_e_per_nm2": 4.03, "outermost_non-metals'_mean_Bader_charges_e": {"O": -1.34}, "search": "PET-MAD relaxed 192 structures, and DFT tried 4. In J/m² over the chosen one they had 0.10, 0.14, 0.13, 0.00 in r²SCAN+rVV10, roughly, and -0.28, -0.27, -0.26, 0.00 on PET-MAD."}, "top": {"outermost_cations_to_the_electrode's_first_plane_A": 2.89, "that_plane's_buckling_A": 0.21, "outermost_non-metals'_heights_beyond_those_cations_A": {"F": [1.06, 1.07, 1.12], "O": [1.3, 1.43, 1.46, 1.7, 1.75, 1.79]}, "contacts_from_the_film_to_the_electrode": [{"pair": "O–Ti", "per_nm2": 21.7, "shortest_and_mean_A": [2.01, 2.17]}, {"pair": "F–Ti", "per_nm2": 3.8, "shortest_and_mean_A": [2.03, 2.08]}, {"pair": "Hf–Ti", "per_nm2": 24.2, "shortest_and_mean_A": [3.07, 3.44]}], "Bader_charge_of_the_electrode's_nearer_half_e_per_nm2": 7.38, "outermost_non-metals'_mean_Bader_charges_e": {"F": -0.82, "O": -1.37}, "search": "PET-MAD relaxed 192 structures, and DFT tried 4. In J/m² over the chosen one they had 0.17, 0.00, 0.08, 0.02 in r²SCAN+rVV10, roughly, and -0.00, 0.00, 0.01, 0.01 on PET-MAD."}}, "r²SCAN+rVV10_structure": {"formula": "O96Hf48F3Ti40N30", "cell_A": [[5.221, 0.0, 0.0], [0.0, 15.035, 0.0], [-2.32, -2.5, 30.164]], "only_these_atoms_are_printed": "those from 0.7 Å inside the outermost cations' planes to 3.7 Å outside", "atoms_x_y_z_A": "N 0.44 10.86 -3.69; Ti 3.86 7.82 -2.66; Ti 1.29 6.36 -2.66; Ti 1.25 0.36 -2.66; Ti 3.90 4.85 -2.62; Ti 3.86 10.89 -2.62; Ti 3.85 1.85 -2.60; Ti 1.30 12.37 -2.59; Ti 3.93 13.93 -2.57; Ti 1.31 3.32 -2.55; Ti 1.23 9.31 -2.41; O 2.33 11.02 -1.38; O 1.11 13.93 -1.11; O 3.74 3.72 -0.93; O 1.16 3.73 -0.61; O 3.69 13.63 -0.60; O 1.04 9.05 -0.43; Hf 5.19 7.39 -0.16; Hf 2.55 0.17 -0.14; Hf 2.45 5.19 -0.14; Hf 5.05 2.39 -0.04; Hf 2.77 9.80 0.22; Hf 0.11 12.77 0.24; O 4.41 8.41 16.84; O 1.79 4.08 16.86; Hf 0.19 10.04 17.42; Hf 2.84 12.58 17.50; Hf 2.71 2.41 17.54; Hf 0.24 0.03 17.56; Hf 2.68 7.35 17.61; Hf 0.07 5.08 17.61; F 4.53 1.63 18.60; F 2.38 10.88 18.61; F 4.60 11.76 18.66; O 1.81 0.98 18.85; O 3.60 5.59 18.97; O 1.00 6.74 19.00; O 0.63 3.94 19.24; O 3.25 8.35 19.29; O 0.50 9.65 19.33; Ti 1.61 14.43 20.33; Ti 4.22 12.97 20.38; Ti 1.59 2.39 20.40; Ti 1.56 11.40 20.42; Ti 4.20 3.88 20.43; Ti 4.16 0.83 20.43; Ti 1.58 5.37 20.45; Ti 4.18 6.84 20.47; Ti 1.57 8.32 20.48; Ti 4.12 9.77 20.54"}}, "run_times": ["r²SCAN+rVV10 relaxation of the film's bulk crystal in VASP (12 atoms): 678 s on 32 vCPUs (AMD EPYC).", "r²SCAN+rVV10, PBEsol, LDA, RPBE, TASK band edges of the film's bulk crystal in VASP (12 atoms): 100 s on 32 vCPUs (AMD EPYC).", "HSE06 band edges of the film's bulk crystal in VASP (12 atoms): 1,671 s on 32 vCPUs (AMD EPYC).", "r²SCAN+rVV10 Berry phases and PBEsol optical permittivity of the film's bulk crystal in VASP (12 atoms): 1,045 s on 32 vCPUs (AMD EPYC).", "r²SCAN+rVV10 relaxation of an electrode's bulk crystal in VASP (8 atoms): 752 s on 16 vCPUs (AMD EPYC).", "r²SCAN+rVV10 relaxation and single points of a molecule in VASP (2 atoms): 257 s on 16 vCPUs (AMD EPYC).", "search for an interface's structure with the learned potential PET-MAD, 4 runs (142 to 145 atoms): 451 to 807 s each on 32 vCPUs (AMD EPYC, Intel Xeon).", "first relaxation of a capacitor with the learned potential PET-MAD, 18 runs (178 to 217 atoms): 13 to 28 s each on 8 vCPUs (AMD EPYC, Intel Xeon).", "r²SCAN+rVV10 relaxation of a capacitor in VASP, with steps from PET-MAD, 19 runs (178 to 217 atoms): 2,510 to 13,438 s each on 32 vCPUs (AMD EPYC, Intel Xeon).", "r²SCAN+rVV10 single point of a capacitor in VASP, with Bader charges by critic2, 3 runs (214 to 217 atoms): 3,238 to 5,623 s each on 32 vCPUs (AMD EPYC).", "PBEsol, LDA, RPBE single points of a capacitor in VASP, 3 runs (214 to 217 atoms): 3,160 to 8,331 s each on 32 vCPUs (AMD EPYC, Intel Xeon).", "PBEsol single point of a capacitor in VASP, 3 runs (214 to 217 atoms): 2,608 to 8,247 s each on 32 vCPUs (AMD EPYC, Intel Xeon).", "r²SCAN+rVV10 single point of a capacitor with spin in VASP, 3 runs (214 to 217 atoms): 4,751 to 7,418 s each on 32 vCPUs (AMD EPYC, Intel Xeon).", "TASK single point of a capacitor in VASP, 3 runs (214 to 217 atoms): 2,669 to 6,300 s each on 32 vCPUs (AMD EPYC, Intel Xeon).", "r²SCAN+rVV10 band edges and Berry phase of a crystal that repeats the film's middle in VASP, 3 runs (12 atoms): 79 to 161 s each on 32 vCPUs (AMD EPYC).", "tighter r²SCAN+rVV10 single point of a capacitor with spin in VASP (217 atoms): 6,187 s on 32 vCPUs (Intel Xeon)."]}